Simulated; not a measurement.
{"series": "Ions by the loss of NMe2 from Si(NMe2)ₙ(OEt), in the gas", "what_changes": "the number of NMe2 ligands, n", "about": "These values are gathered from the members' own records, and the series may have further members that aren't given here. A pair of members is compared in the methods that have both. The methods disagree on it if two put it in opposite orders, each by more than any stated margin, and it's otherwise too close to tell if one is within that margin. Signs are counted likewise. A percentage is null where the mean size is within the margin. Agreement between methods doesn't show that they're right.", "quantities": [{"quantity": "the threshold at 0 K of dissociative attachment, with the electron on what is lost, in eV", "methods_and_checks": ["A threshold is the least energy that an electron has to bring for the parts at rest, with no barrier or resonance calculated, and a negative one means that the step gives out energy. Single points in PySCF, in a triple-zeta basis with diffuse functions (quadruple zeta for CCSD(T)), on ωB97X-D3(BJ) structures, with a shared spin–orbit shift and, unless the value is vertical, zero-point energy. A member may never have been made. Each ion has the lowest form that any start reached. Other isomers weren't searched for, and may lie lower. Thresholds of attachment aren't checked against measurements."], "members": [{"member": "e⁻ + Si(NMe2)(OEt) → Si(OEt) + NMe2⁻", "ωB97M-V": 3.53, "PBE0-D3(BJ)": 3.41, "r²SCAN-D4": 3.32, "B2GP-PLYP-D3(BJ)": 3.48, "CCSD(T)": 3.5}, {"member": "e⁻ + Si(NMe2)2(OEt) → Si(NMe2)(OEt) + NMe2⁻", "ωB97M-V": 1.26, "PBE0-D3(BJ)": 1.51, "r²SCAN-D4": 1.5, "B2GP-PLYP-D3(BJ)": 1.43}, {"member": "e⁻ + Si(NMe2)3(OEt) → Si(NMe2)2(OEt) + NMe2⁻", "ωB97M-V": 3.92, "PBE0-D3(BJ)": 3.66, "r²SCAN-D4": 3.48, "B2GP-PLYP-D3(BJ)": 3.8}], "agreement": {"margin": 0.05, "all methods": {"on_each_member's_sign": {"agree": 3, "disagree": 0}, "on_each_pair's_order": {"agree": 3, "disagree": 0}}, "PBE0-D3(BJ) against ωB97M-V": {"on_each_member's_sign": {"agree": 3, "disagree": 0}, "on_each_pair's_order": {"agree": 3, "disagree": 0}, "mean_difference": -0.0433, "mean_absolute_difference_as_percent_of_the_mean_size": 7.2, "mean_absolute_difference_in_changes_between_members_as_percent_of_their_mean_size": 19.2}, "r²SCAN-D4 against ωB97M-V": {"on_each_member's_sign": {"agree": 3, "disagree": 0}, "on_each_pair's_order": {"agree": 3, "disagree": 0}, "mean_difference": -0.137, "mean_absolute_difference_as_percent_of_the_mean_size": 10.2, "mean_absolute_difference_in_changes_between_members_as_percent_of_their_mean_size": 25.6}, "B2GP-PLYP-D3(BJ) against ωB97M-V": {"on_each_member's_sign": {"agree": 3, "disagree": 0}, "on_each_pair's_order": {"agree": 3, "disagree": 0}, "mean_difference": 0.0, "mean_absolute_difference_as_percent_of_the_mean_size": 3.9, "mean_absolute_difference_in_changes_between_members_as_percent_of_their_mean_size": 10.9}}}, {"quantity": "the threshold at 0 K of dissociative ionisation, in eV", "methods_and_checks": ["A threshold is the least energy that an electron has to bring for the parts at rest, with no barrier or resonance calculated, and a negative one means that the step gives out energy. Single points in PySCF, in a triple-zeta basis with diffuse functions (quadruple zeta for CCSD(T)), on ωB97X-D3(BJ) structures, with a shared spin–orbit shift and, unless the value is vertical, zero-point energy. A member may never have been made. Each ion has the lowest form that any start reached. Other isomers weren't searched for, and may lie lower. The check that follows covers only the members that are marked as within it. On 16 measured thresholds of dissociative ionisation (of halomethanes, three hydrides and three carbonyls), ωB97M-V is off by a mean of 0.25 eV (2.1%), which passes the limit of 3% that was set beforehand, as do its trends."], "members": [{"member": "e⁻ + Si(NMe2)(OEt) → Si(OEt)⁺ + NMe2 + 2 e⁻", "ωB97M-V": 9.91, "PBE0-D3(BJ)": 10.03, "r²SCAN-D4": 9.96, "B2GP-PLYP-D3(BJ)": 9.98, "CCSD(T)": 10.1}, {"member": "e⁻ + Si(NMe2)2(OEt) → Si(NMe2)(OEt)⁺ + NMe2 + 2 e⁻", "ωB97M-V": 9.75, "PBE0-D3(BJ)": 9.71, "r²SCAN-D4": 9.58, "B2GP-PLYP-D3(BJ)": 9.73}, {"member": "e⁻ + Si(NMe2)3(OEt) → Si(NMe2)2(OEt)⁺ + NMe2 + 2 e⁻", "ωB97M-V": 9.48, "PBE0-D3(BJ)": 9.36, "r²SCAN-D4": 9.23, "B2GP-PLYP-D3(BJ)": 9.4}], "agreement": {"margin": 0.05, "all methods": {"on_each_member's_sign": {"agree": 3, "disagree": 0}, "on_each_pair's_order": {"agree": 3, "disagree": 0}}, "PBE0-D3(BJ) against ωB97M-V": {"on_each_member's_sign": {"agree": 3, "disagree": 0}, "on_each_pair's_order": {"agree": 3, "disagree": 0}, "mean_difference": -0.0133, "mean_absolute_difference_as_percent_of_the_mean_size": 1.0, "mean_absolute_difference_in_changes_between_members_as_percent_of_their_mean_size": 55.8}, "r²SCAN-D4 against ωB97M-V": {"on_each_member's_sign": {"agree": 3, "disagree": 0}, "on_each_pair's_order": {"agree": 3, "disagree": 0}, "mean_difference": -0.123, "mean_absolute_difference_as_percent_of_the_mean_size": 1.6, "mean_absolute_difference_in_changes_between_members_as_percent_of_their_mean_size": 69.8}, "B2GP-PLYP-D3(BJ) against ωB97M-V": {"on_each_member's_sign": {"agree": 3, "disagree": 0}, "on_each_pair's_order": {"agree": 3, "disagree": 0}, "mean_difference": -0.01, "mean_absolute_difference_as_percent_of_the_mean_size": 0.6, "mean_absolute_difference_in_changes_between_members_as_percent_of_their_mean_size": 34.9}}}, {"quantity": "the threshold at 0 K of dissociative attachment, with the electron on what remains, in eV", "methods_and_checks": ["A threshold is the least energy that an electron has to bring for the parts at rest, with no barrier or resonance calculated, and a negative one means that the step gives out energy. Single points in PySCF, in a triple-zeta basis with diffuse functions (quadruple zeta for CCSD(T)), on ωB97X-D3(BJ) structures, with a shared spin–orbit shift and, unless the value is vertical, zero-point energy. A member may never have been made. Each ion has the lowest form that any start reached. Other isomers weren't searched for, and may lie lower. Thresholds of attachment aren't checked against measurements."], "members": [{"member": "e⁻ + Si(NMe2)(OEt) → Si(OEt)⁻ + NMe2", "ωB97M-V": 3.65, "PBE0-D3(BJ)": 3.26, "r²SCAN-D4": 3.1, "B2GP-PLYP-D3(BJ)": 3.58, "CCSD(T)": 3.57}, {"member": "e⁻ + Si(NMe2)3(OEt) → Si(NMe2)2(OEt)⁻ + NMe2", "ωB97M-V": 3.12, "PBE0-D3(BJ)": 3.03, "r²SCAN-D4": 2.89, "B2GP-PLYP-D3(BJ)": 3.22}], "agreement": {"margin": 0.05, "all methods": {"on_each_member's_sign": {"agree": 2, "disagree": 0}, "on_each_pair's_order": {"agree": 1, "disagree": 0}}, "PBE0-D3(BJ) against ωB97M-V": {"on_each_member's_sign": {"agree": 2, "disagree": 0}, "on_each_pair's_order": {"agree": 1, "disagree": 0}, "mean_difference": -0.24, "mean_absolute_difference_as_percent_of_the_mean_size": 7.1, "mean_absolute_difference_in_changes_between_members_as_percent_of_their_mean_size": 56.6}, "r²SCAN-D4 against ωB97M-V": {"on_each_member's_sign": {"agree": 2, "disagree": 0}, "on_each_pair's_order": {"agree": 1, "disagree": 0}, "mean_difference": -0.39, "mean_absolute_difference_as_percent_of_the_mean_size": 11.5, "mean_absolute_difference_in_changes_between_members_as_percent_of_their_mean_size": 60.4}, "B2GP-PLYP-D3(BJ) against ωB97M-V": {"on_each_member's_sign": {"agree": 2, "disagree": 0}, "on_each_pair's_order": {"agree": 1, "disagree": 0}, "mean_difference": 0.015, "mean_absolute_difference_as_percent_of_the_mean_size": 2.5, "mean_absolute_difference_in_changes_between_members_as_percent_of_their_mean_size": 32.1}}}]}